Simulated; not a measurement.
{"formula": "RuAuAl2", "space_group": "P4/mmm", "property": "plasma frequency and Fermi velocity", "method": {"name": "r²SCAN", "program": "The DFT code and BoltzTraP2 26.3.1", "known_error": "In our tests on 28 metals, its plasma frequencies missed the measured ones by 13% in the median and were mostly too high, most of all in the magnets Fe and FeSn, at 1.7 and 2.6 times the measured."}, "notes": ["BoltzTraP2 interpolated the bands from 324 irreducible k-points. The sums over the Fermi surface are at 300 K, without spin–orbit coupling. The plasma frequency is Drude's, unscreened. All electrons are taken to have one mean free path λ, which isn't calculated. Correlations that make electrons heavier are left out."], "structure": {"cell": {"a": 3.134, "c": 5.857}, "sites": [["Ru", "1a", 0, 0, 0], ["Au", "1b", 0, 0, 0.5], ["Al", "2h", 0.5, 0.5, 0.2295]], "relaxed_in": "r²SCAN", "starting_structure": "a calculated one from the Alexandria database"}, "values": {"plasma_frequency_eV": 5.58, "rms_fermi_velocity_1e5_m_per_s": 8.14, "resistivity_times_mean_free_path_1e-16_ohm_m2": 14.3, "lowest_plasma_frequency_eV": 3.78, "highest_plasma_frequency_eV": 6.29, "resistivity_times_mean_free_path_along_best_axis_1e-16_ohm_m2": 11.6, "resistivity_times_mean_free_path_along_worst_axis_1e-16_ohm_m2": 26.3}, "ground_state": {"method": "r²SCAN", "program": "dft", "energy_above_hull_meV_per_atom": 14, "magnetic_order": "none"}, "notes_on_the_results": {"notes": ["The plasma frequency is 6.29 eV in the ab plane and 3.78 along c, with a root mean square of 5.58. On their own k-mesh, these sums have 0.26 states per eV and atom at the Fermi level.", "The resistivity times λ is 11.6 × 10⁻¹⁶ Ω m² in the ab plane and 26.3 along c, with a harmonic mean of 14.3."]}, "run_times": {"this_property": ["r²SCAN single point with band energies, 3 runs (4 atoms, 810 k-points): from 7 s (bands at 126 k-points) to 10 s (bands at 320 k-points) on 4 vCPUs (AMD EPYC), summing to 27 s.", "BoltzTraP2, band interpolation and Boltzmann transport, 2 runs (4 atoms, 4 bands): 8 s (324 irreducible k-points) and 10 s (126 irreducible k-points) on 4 vCPUs (AMD EPYC).", "Together these used 3.0 vCPU-minutes."]}}